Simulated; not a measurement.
{"formula": "BaMg2Sb2", "space_group": "P-3m1", "property": "point defect", "of": {"defect": "Er on Ba's site"}, "method": {"name": "HSE06 supercell at one k-point, with the atoms held where r²SCAN+rVV10 left them after a search in PBEsol, and corrected for its size, with the 4f electrons of Er held in the core, as many as Er³⁺ has", "program": "VASP 6.6.1, with our DFT code for the band gap and the permittivities, and pydefect 0.10.1 for the correction", "known_error": "This sort of defect wasn't checked systematically, but donors' levels deeper than 0.1 eV were 0.3 eV from measured ones on average, and anion vacancies' 0.5 eV; any level at which the 4f shell of Er gains or loses an electron is missing, and so is any charge that needs one."}, "notes": ["Charges from +1 to −1 were calculated, in a supercell of 50 atoms whose images lie 11.6 Å apart. There, at one mean-value k-point, away from Γ, VASP relaxed ten defect structures with PBEsol, and then, with r²SCAN+rVV10, the best at each charge that the defect held. A relaxation stops, often at its first step in the second functional, once it is predicted to gain under 4 meV more in the first or 8 meV in the second, and that gain is counted. One that runs out of steps may have up to 50 meV left. The size correction (after Kumagai and Oba) uses a static permittivity of 13.7 to 15.5 by axis.", "Only the nearest neighbours are listed, so longer bonds may be left out.", "A shallow level's depth isn't the hybrid's own, since the model takes its mass and permittivity from the study in r²SCAN.", "The remaining notes are on the crystal's structure and ground state.", "Without spin–orbit coupling, a narrow gap in r²SCAN+rVV10 of a compound of Sb, Te, Hg or Tl can be too wide as well as too narrow.", "With spin–orbit coupling a gap in r²SCAN+rVV10 is usually too narrow, so it needn't be nearer the real one than the gap without."], "caution": "Some of these results are doubtful; see the notes after them.", "values": {"host_band_gap_eV": 1.36, "stable_charges": [1, 0], "transition_levels": [{"charges": "+1/0", "above_valence_band_eV": 1.34, "below_conduction_band_eV": 0.02, "kind": "shallow donor"}]}, "structure": {"cell": {"a": 4.773, "c": 8.145}, "sites": [["Ba", "1a", 0, 0, 0], ["Mg", "2d", "1/3", "2/3", 0.3764], ["Sb", "2d", "1/3", "2/3", 0.7316]], "relaxed_in": "r²SCAN+rVV10", "starting_structure": "a measured one from the Crystallography Open Database"}, "ground_state": {"method": "r²SCAN+rVV10", "program": "our DFT code", "energy_above_hull_meV_per_atom": 0, "magnetic_order": "none"}, "notes_on_the_results": {"notes": ["VASP then ran HSE06 on two of the defect's structures and on the perfect cell, with the atoms held. Those are the states that were stable in r²SCAN or might become so, and the hybrid hasn't tested any other charge. The valence-band top is the perfect cell's highest level, moved by r²SCAN's step from its k-point to the true top, and the gap of 1.4 eV is HSE06's by our DFT code. These values leave out spin–orbit coupling, which narrows the ground state's gap by 0.21 eV.", "As the Fermi level rises through the gap, the defect's charge goes from +1 to 0. (+1/0) is shallow: no deeper state of its electron was found, and a hydrogen-like model with a calculated band mass of 0.34 free-electron masses binds it by roughly 0.023 eV. No negative state was found to be stable in the gap.", "Counting from the valence-band top, the study from r²SCAN+rVV10's energies, in the same gap, has (+1/0) shallow, about 0.023 eV from the conduction-band bottom by a hydrogen-like model.", "At a charge of +1, it has 6 Sb at 3.30 Å and 6 Mg at 4.12 Å, where Ba had 6 Sb at 3.52 Å and 6 Mg at 4.12 Å.", "In HSE06 some of the charge is in a band at a charge of 0, so that state is left out.", "The 4f electrons of Er are held in the core, so any band edge, level or trapping that they would bring is left out. At a charge of −1 the extra electrons spread widely from each of the search's usual starting structures that settled in PBEsol, whose conduction band lies too low. So four distorted starting structures were relaxed again at a k-point where that band lies 0.23 eV higher. None gave a settled structure with those electrons localised in the gap. A DX centre isn't ruled out.", "These further numbers aren't settled. A state at a charge of 0 isn't counted, since some of the charge is in a band. If it is counted, then by HSE06's own states, at +1 and 0, (+1/0) lies 0.03 eV inside the conduction band. The energy of so spread an electron depends on the cell. At its one k-point, the perfect crystal's lowest empty level lies 0.25 eV above the conduction-band bottom, and the electron gains up to 0.08 eV by exchange with itself.", "The remaining notes are on the crystal's structure and ground state.", "Learned potentials relaxed some other structures of this formula and put them higher, and DFT didn't calculate them, so one may still be lower."]}, "run_times": {"this_property": ["Our DFT code, r²SCAN single point, 2 runs (5 atoms): 6 s (75 k-points) and 9 s (288 k-points) on 4 vCPUs.", "Our DFT code, r²SCAN single point with band energies, 3 runs (5 atoms, 75 k-points): from 7 s (bands at 18 k-points) to 12 s (bands at 68 k-points) on 4 vCPUs (AMD EPYC), summing to 30 s.", "Our DFT code, HSE06 single point with band energies (5 atoms, 144 k-points, bands at 2 k-points): 50 s on 16 vCPUs (AMD EPYC).", "Our DFT code, r²SCAN single point with band energies (5 atoms, 144 k-points, bands at 4 k-points): 7 s on 4 vCPUs (AMD EPYC).", "Our DFT code, r²SCAN DFPT Γ-point phonons, permittivity and Born charges with their ground state (5 atoms, 144 k-points, 405-point k-mesh for the density and further k-points of its own for the field's response): 33 s on 16 vCPUs (AMD EPYC).", "pydefect, finite-size charge corrections, 10 runs: 2 to 3 s each on 4 vCPUs (AMD EPYC), summing to 22 s.", "Its runs, timed or not, include those on the perfect crystal, and the semilocal search for the defect's structures."]}}